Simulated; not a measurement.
{"formula": "CaMg(CO3)2", "space_group": "R-3", "property": "relaxed structure and ground state", "method": {"name": "BLYP", "program": "dft", "in_general": "The crystal is relaxed with density functional theory in a plane-wave PAW code, using BLYP, a GGA functional, with spin. DFT starts from a learned potential's guess (PET-MAD or PET-OMat) where that lies near the starting structure, and from the starting structure too where the guess goes far. A few collinear magnetic orders are tried wherever a moment survives, and the relaxation keeps the starting symmetry unless such an order lowers it. All this is at 0 K, for perfectly ordered crystals, without zero-point energy, spin–orbit coupling, a Hubbard U or long-range dispersion forces."}, "structure": {"cell": {"a": 4.883, "c": 16.381}, "sites": [["Ca", "3a", 0, 0, 0], ["Mg", "3b", 0, 0, 0.5], ["C", "6c", 0, 0, 0.2427], ["O", "18f", 0.0331, 0.2808, 0.2437]], "relaxed_in": "BLYP", "starting_structure": "a measured one from the Crystallography Open Database", "before_relaxation": {"space_group": "R-3", "cell": {"a": 4.807, "c": 16.002}, "sites": [["Ca", "3a", 0, 0, 0], ["Mg", "3b", 0, 0, 0.5], ["C", "6c", 0, 0, 0.2429], ["O", "18f", 0.0354, 0.2834, 0.2439]]}}, "values": {"volume_Å3_per_atom": 11.27, "density_g_per_cm3": 2.72, "formation_energy_eV_per_atom": -2.216, "band_gap_eV": 5.07, "least_direct_gap_eV": 5.46, "magnetic_order": "none"}, "measured": ["Measured at 297 K: a = 4.807 Å and c = 16.002 Å (Reeder and Markgraf, American Mineralogist 71, 795, 1986; COD 9001004). The relaxed volume is 5.6% larger. In the measured cell, the relaxed fractional coordinates put every atom within 0.02 Å of its measured place."], "notes_on_the_results": {"notes": ["Relaxed CaMg(CO₃)₂: space group R-3, 10 atoms in the primitive cell, 11.27 Å³ per atom, 2.72 g/cm³", "Neighbours: Ca has 6 O at 2.42 Å [CaO₆ octahedron]. Mg has 6 O at 2.13 Å [MgO₆ octahedron]. C has 3 O at 1.30 Å. O has 1 C at 1.30 Å, 1 Mg at 2.13 Å and 1 Ca at 2.42 Å. The shortest Ca–Mg distance is 3.92 Å.", "Formation energy: −2.216 eV per atom, from fcc Ca (space group Fm-3m), hcp Mg (space group P6_3/mmc), graphite (space group P6_3/mmc) and O₂ molecules.", "Magnetism: no moments survive from a start with parallel spins.", "Band gap (BLYP): 5.07 eV, indirect, from a point near k = (0.56, −0.13, 0.56) to the zone-boundary point k = (0, 0, 1.5). The least direct gap is 5.46 eV, at the zone-boundary point k = (0, 0.5, 1). Here k is in the reciprocal axes of the conventional cell."]}, "run_times": {"this_calculation": ["BLYP single point, 2 runs (10 atoms): 5 s (98 k-points, spin-polarised) and 10 s (432 k-points) on 4 vCPUs (Intel Xeon).", "BLYP relaxation (10 atoms, 98 k-points, 10 steps): 34 s on 4 vCPUs (Intel Xeon).", "BLYP single point with band energies, 2 runs (10 atoms, 98 k-points): 7 s (bands at 140 k-points) and 10 s (bands at 89 k-points) on 4 vCPUs (Intel Xeon).", "Together these used 4.4 vCPU-minutes."]}}